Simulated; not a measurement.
{"formula": "HfZrO4", "space_group": "I4_1md", "property": "electric field gradients and quadrupole couplings", "method": {"name": "r²SCAN", "program": "dft", "known_error": "In our tests on 74 crystals, 83 quadrupole couplings of various elements lay typically 10% from the measured ones, and within 25% four times in five, though small ones can be far off."}, "notes": ["The gradients are for atoms at rest. Vzz is the tensor's principal value of largest size. A coupling is the size of eQVzz/h, for the isotope's tabulated quadrupole moment Q (Stone, IAEA, INDC(NDS)-0833, 2021). A site's number counts its element's sites in the structure's order.", "Spin–orbit coupling is left out, which can move the gradients at and beside Hf. In our tests it moved some heavy elements' by next to nothing, and Bi's in Bi₂Se₃ by over half.", "The remaining notes are on the crystal's structure and ground state.", "The gap in r²SCAN is typically 20 to 30% too narrow, by our tests."], "values": {"sites": {"Hf": {"Vzz_1e21_V_per_m2": 15.4, "asymmetry": 0.03, "isotope": "177Hf", "quadrupole_coupling_size_MHz": 1253, "highest_NQR_line_MHz": 268}, "Zr": {"Vzz_1e21_V_per_m2": 6.01, "asymmetry": 0.02, "isotope": "91Zr", "quadrupole_coupling_size_MHz": 25.6, "highest_NQR_line_MHz": 7.67}, "O1": {"Vzz_1e21_V_per_m2": 0.92, "asymmetry": 0.07, "Vzz_axis": "at right angles to c", "isotope": "17O", "quadrupole_coupling_size_MHz": 0.571, "highest_NQR_line_MHz": 0.171}, "O2": {"Vzz_1e21_V_per_m2": 0.9, "asymmetry": 0.15, "Vzz_axis": "at right angles to c", "isotope": "17O", "quadrupole_coupling_size_MHz": 0.558, "highest_NQR_line_MHz": 0.167}, "O3": {"Vzz_1e21_V_per_m2": 0.8, "asymmetry": 0.37, "Vzz_axis": "at right angles to c", "isotope": "17O", "quadrupole_coupling_size_MHz": 0.494, "highest_NQR_line_MHz": 0.145}, "O4": {"Vzz_1e21_V_per_m2": 0.82, "asymmetry": 0.44, "Vzz_axis": "at right angles to c", "isotope": "17O", "quadrupole_coupling_size_MHz": 0.507, "highest_NQR_line_MHz": 0.147}, "O5": {"Vzz_1e21_V_per_m2": 0.86, "asymmetry": 0.15, "Vzz_axis": "at right angles to c", "isotope": "17O", "quadrupole_coupling_size_MHz": 0.534, "highest_NQR_line_MHz": 0.16}}}, "structure": {"cell": {"a": 7.178, "c": 10.43}, "sites": [["Hf", "8b", 0, 0.2498, 0], ["Zr", "8b", 0, 0.2502, 0.501], ["O", "4a", 0, 0, 0.1514], ["O", "4a", 0, 0, 0.4016], ["O", "4a", 0, 0, 0.6531], ["O", "4a", 0, 0, 0.9029], ["O", "16c", 0.2482, 0.2489, 0.8488]], "relaxed_in": "r²SCAN", "starting_structure": "a calculated one from the Alexandria database"}, "ground_state": {"method": "r²SCAN", "program": "dft", "energy_above_hull_meV_per_atom": 37, "magnetic_order": "none"}, "notes_on_the_results": {"notes": ["By Löwdin's projections, O1's p orbital along the axis of Vzz holds 1.68 electrons, and the two across it 1.66 each on average; O2's p orbital along the axis of Vzz holds 1.68 electrons, and the two across it 1.66 each on average; O5's p orbital along the axis of Vzz holds 1.68 electrons, and the two across it 1.67 each on average. These counts move charge from anions to cations, so they compare only between sites with like neighbours, and to about 0.03 electron. In our tests an imbalance of under 0.2 electron followed the gradient poorly."]}, "run_times": {"this_property": ["r²SCAN single point with electric field gradients (24 atoms, 144 k-points): 31 s on 4 vCPUs (AMD EPYC).", "r²SCAN single point (24 atoms, 144 k-points): 53 s on 4 vCPUs (AMD EPYC).", "Together these used 5.6 vCPU-minutes."]}}